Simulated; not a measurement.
{"formula": "KCdVCl6", "space_group": "Cc", "property": "magnetic ordering temperature, exchange couplings and magnons", "method": {"name": "r²SCAN+U+rVV10 (U = 1 eV on V) fit to collinear orders' energies, with a classical Monte Carlo", "program": "The DFT code and UppASD 6.0.2", "known_error": "On oxides and fluorides with a U it was mostly too low, and came within a quarter of the measured ordering temperature for 7 of 9 in our first test but only 1 of 11 in a second, where it gave 0.1 to 2 times the measured one, and it was far too high for a ferromagnetic iodide."}, "notes": ["These values belong to the calculated collinear order, which may well not be the real one, and another order would have others.", "The couplings are from the energies of collinear orders, with the relaxed crystal held. 14 runs were made, in cells of up to 72 atoms. The k-meshes have 6 to 12 points.", "The model leaves out anisotropy, which can hold a collinear order against a small gain.", "The Curie–Weiss temperature is much rougher than an ordering temperature, and can have the wrong sign where couplings compete.", "A coupling's neighbours are the number of such pairs that an atom of its first site has, on average.", "With the same couplings, quantum spins S would have mean-field and Curie–Weiss temperatures (S + 1)/S times as large as these classical ones.", "With a U the couplings and magnons may still be too strong. Classical spins order too low, which can hide that in the temperature.", "The remaining notes are on the crystal's structure and ground state.", "In our tests on five chlorides and bromides, the gap in r²SCAN with a U was up to 1.5 eV too narrow.", "r²SCAN+U+rVV10 can choose the wrong magnetic order, or give one to a crystal that really has none.", "With a U, an order of the d orbitals can distort a crystal far more than it really does."], "caution": "Some of these results are doubtful; see the notes after them.", "structure": {"cell": {"a": 6.564, "b": 11.344, "c": 13.128, "beta": 90.16}, "sites": [["K", "4a", 0, 0.0021, 0], ["Cd", "4a", 0.0001, 0.3328, 0.25], ["V", "4a", 0.0009, 0.3338, 0.75], ["Cl", "4a", 0.1278, 0.4859, 0.642], ["Cl", "4a", 0.1641, 0.1891, 0.6441], ["Cl", "4a", 0.2074, 0.1829, 0.1406], ["Cl", "4a", 0.2937, 0.3223, 0.8576], ["Cl", "4a", 0.3298, 0.3041, 0.3595], ["Cl", "4a", 0.3675, 0.0117, 0.3563]], "relaxed_in": "r²SCAN+U+rVV10 (U = 1 eV on V)", "starting_structure": "a calculated one from the Alexandria database"}, "values": {"neel_temperature_K": null, "mean_field_temperature_K": null, "curie_weiss_temperature_K": -3.1, "model_keeps_the_order": false, "magnon_bandwidth_meV": null, "mean_spins_with_what_they_induce_μB": {"V": 2.0}, "chief_couplings": [{"pair": "V–V", "distance_Å": 6.56, "neighbours": 2, "spins": "opposed", "J_meV": -0.15}, {"pair": "V–V", "distance_Å": 6.56, "neighbours": 3, "spins": "67% opposed", "J_meV": -0.14}, {"pair": "V–V", "distance_Å": 6.56, "neighbours": 1, "spins": "parallel", "J_meV": -0.12}, {"pair": "V–V", "distance_Å": 7.57, "neighbours": 1, "spins": "parallel", "J_meV": 0.04}]}, "ground_state": {"method": "r²SCAN+U+rVV10", "program": "dft", "energy_above_hull_meV_per_atom": 21, "magnetic_order": "antiferromagnetic"}, "notes_on_the_results": {"notes": ["They are fitted to E = −Σ J e·e over pairs of unit vectors, so a positive J favours parallel spins. There are 8 couplings, out to 7.6 Å, which take in those of longer bonds. Of the couplings, 1 is too small to tell from none, and taken as none. The fit has no separate term for 2 bonds within that reach, the shortest at 7.57 Å, so their couplings are either missing or taken in by others. The fit misses the energies by 0.02 meV per spin, where those energies span 0.63 meV per spin.", "All of one atom's couplings add up to: V +0.35 meV. In such a sum each counts as positive where it favours this order. In the model, parallel spins lie 0.58 meV per spin above this order, with the structure held.", "Cooled in UppASD, the model ends in a spiral or canted state, 0.06 meV per spin below this order. That gain is 24.0% of the cooled state's energy. In that state the V–V pairs at 6.56 Å that are parallel in this order have a mean cosine of −0.50, and the V–V pairs at 6.56 Å that are opposed in this order have a mean cosine of −0.50.", "In a classical Monte Carlo (UppASD) the cooled state orders at 0.68 K, against 1.8 K in mean field. Since that state isn't the collinear order that was calculated, neither of its temperatures is given as a value. In one direction its order has next to no stiffness, since its layers or chains are hardly coupled or since couplings cancel, and a lone layer or chain of such spins never quite orders. So the Monte Carlo's figure is only an estimate: the temperature at which the order spreads across the finite sample that was simulated, or across one of its layers. Whether and where the real crystal orders would depend on its anisotropy and on quantum fluctuations, which are left out.", "The remaining notes are on the crystal's structure and ground state.", "The crystal's relaxation began in space group P-31c with 18 atoms in the primitive cell, and didn't keep that symmetry."]}, "run_times": {"this_property": ["r²SCAN+U+rVV10 single point, 14 runs (spin-polarised): from 44 s (36 atoms, 12 k-points) to 1.9 min (72 atoms, 8 k-points) on 16 vCPUs (Intel Xeon), summing to 19 min.", "UppASD, classical Heisenberg Monte Carlo temperature scan with the model's ground state (4 spins and 14 couplings per cell, supercells of some thousands of spins): 56 s on 16 vCPUs (Intel Xeon).", "Together these used 5.3 vCPU-hours."]}}